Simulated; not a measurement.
{"formula": "AgCuIn2S4", "space_group": "I-4", "property": "effective masses", "method": {"name": "r²SCAN without spin–orbit coupling or phonons, as the bare bands' conductivity masses, averaged over each edge's carriers at 300 K", "program": "The DFT code and BoltzTraP2 26.3.1"}, "notes": ["A carrier's mass is the harmonic mean over directions.", "The distance to the next band is the least at one k-point, among the states within 0.1 eV of the edge.", "The remaining notes are on the crystal's structure and ground state.", "r²SCAN puts Cu's and Ag's filled d levels too high, so such a compound's gap is typically 0.6 to 1.1 eV too narrow, and can close."], "caution": "Some of these results are doubtful; see the notes after them.", "values": {"electron_mass_mₑ": 0.11, "electron_masses_by_direction_mₑ": {"in the ab plane": 0.12, "along c": 0.11}, "electron_density_of_states_mass_mₑ": 0.1, "effective_density_of_conduction_states_at_300_K_per_cm3": 8.2e+17, "conduction_bottom_at": "Γ", "distance_to_the_next_conduction_band_eV": 2.12, "hole_mass_mₑ": 1.0, "hole_masses_by_direction_mₑ": {"in the ab plane": 1.2, "along c": 0.86}, "hole_density_of_states_mass_mₑ": 1.3, "effective_density_of_valence_states_at_300_K_per_cm3": 3.7e+19, "valence_top_at": "Γ", "distance_to_the_next_valence_band_eV": 0.0}, "structure": {"cell": {"a": 5.67, "c": 11.361}, "sites": [["Ag", "2a", 0, 0, 0], ["Cu", "2c", 0, 0.5, 0.25], ["In", "2b", 0, 0, 0.5], ["In", "2d", 0, 0.5, 0.75], ["S", "8g", 0.2318, 0.2588, 0.3668]], "relaxed_in": "r²SCAN", "starting_structure": "a calculated one from the Materials Project"}, "ground_state": {"method": "r²SCAN", "program": "dft", "energy_above_hull_meV_per_atom": 6, "magnetic_order": "none"}, "notes_on_the_results": {"notes": ["The gap of these bands, 0.44 eV, is well under HSE06's with spin–orbit coupling, 1.24, so a light band's mass is probably too light."], "on_the_method": {"known_error": "These bands' gap is far from HSE06's, which our tests don't cover, and a light band's mass can then be off by a factor of two or more."}}, "run_times": {"this_property": ["r²SCAN single point with band energies, 2 runs (8 atoms, 128 k-points): 12 s (bands at 48 k-points) and 18 s (bands at 61 k-points) on 4 vCPUs (AMD EPYC).", "r²SCAN single point with band energies, 4 runs (8 atoms, 128 k-points): from 11 s (bands at 260 k-points) to 20 s (bands at 320 k-points) on 16 vCPUs (AMD EPYC), summing to 63 s.", "BoltzTraP2, band interpolation and Boltzmann transport (8 atoms, 4 bands, 554 irreducible k-points): 24 s on 4 vCPUs (AMD EPYC).", "Together these used 20 vCPU-minutes."]}}